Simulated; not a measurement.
{"what": "The passage of one Ni atom through monolayer 1T-HfSe₂ with two Se vacancies, one in each face and as close as they can be.", "series": ["Metals through monolayer 1T-HfSe₂ with two Se vacancies, one in each face and as close as they can be (the metal changes)", "Ni through openings in monolayer 1T-HfSe₂ (the opening changes)", "Ni through sheets with two chalcogen vacancies, one in each face and as close as they can be (the sheet changes)"], "method": "Plane-wave PAW DFT in our DFT code, with a smooth cutoff about 480 eV, Gaussian smearing of 0.01 eV, a dipole correction and a search for lower electronic states at each minimum and top. Structures, and every value that names no other method, are from r²SCAN+rVV10 on Γ alone, at its own lattice constant. The values of HSE06+rVV10, rev-vdW-DF2, RPBE are single points at those structures, and not their own minima or saddles. HSE06's rVV10 has our DFT code's own fitted damping. RPBE has no dispersion. Each value under energies includes the change that r²SCAN+rVV10 gave on a Γ-centred 3×3 k-mesh. The periodic cell is neutral, with one guest, and the sheet free-standing, with no substrate, metal film or field. Energies are static, with no zero-point or thermal terms, and with collinear spin and no spin–orbit coupling.", "search": "The learned potential PET-MAD-S 1.6 proposed the structures: it dropped the atom on up to ten spots of each face (or of one, where they're alike) and put it at 16 random places in the sheet, all within 3.5 Å of the defect's middle, and relaxed 5 ways through, of which 1 had its minima relaxed in DFT. The minima and tops given here were then relaxed in r²SCAN+rVV10, with every atom free and the cell fixed, the tops by a climbing elastic band. The atom was also dropped into the widest channel in r²SCAN+rVV10 itself. The path is the lowest over all those hops, which may be joined through copies by symmetry. Hops that looked far lower than the highest weren't climbed. No path was tried on which the atom stays behind in place of one of the sheet's, so a lower route may exist.", "lab_check": "The barriers are unchecked, as we found no measured one for a metal's passage through a known opening. Against related measurements, mostly on supported sheets or bulk crystals, r²SCAN+rVV10 missed two of our marks. Taking a top under the free atom's energy plus 0.3 eV as passable, it gave 4 of 5 reported outcomes (3 of them inferred with DFT's help), but not the only one that was blocked, Au at bilayer silica. For K on graphene it gave a binding 46% (0.46 eV) stronger, and a height just over 7% lower, than those on graphite, against marks of 25% and 7%. It met our marks on 6 bond lengths in graphene's holes (1.2% off on average; 4 are EXAFS fits of N-doped carbon powders) and on adatoms' sites and magnetism (5 of 6 right, but not Co's site).", "known_errors": "The search can miss a lower path or minimum. A second one, with other random starts and twice the effort, moved 5 of 58 random cases' barriers by over 0.1 eV: one down by 0.4 eV (53%), and four up by 8 to 14%. Another learned potential led DFT to a barrier over 0.1 eV lower in 2 of 27 (by 4 to 5%), and to such a deeper minimum in 1 of 28 (by 7% of its binding). Cells about twice as large moved 10 barriers by 0.05 eV on average (1.5% of their mean, but 45% of the smallest), and their binding energies by up to 7%, though the cases that depend most on the k-mesh weren't among them. In 4 cases VASP, on the same structures, differed by up to 0.02 eV in the barrier (at most 8%) and up to 0.13 eV in the binding energy (29% of that one).", "definitions": "A minimum counts if the guest has pulled none of the sheet's atoms from its place and lies within 4.3 Å of the defect's axis, or else only where no other was found. A landing is the lowest such one that an atom dropped from that side relaxed into, which can lie within the sheet, or at which the proposed paths stopped at over 2.1 Å from the middle on that side, if the way from there has the same top. A barrier is the path's top over that landing, so it leaves out the energy to get away again afterwards. The binding energy is the free atom's and the empty sheet's, less that of the deepest minimum that counts, which needn't lie on the path. A height is over the sheet's middle plane, as that lies about the atom. The solid metal is fcc Ni.", "empty_sheet": {"cell": "Hf16Se30", "unstrained_lattice_constant_A": 3.755, "faces_are_alike": true, "widest_straight_channel_radius_to_the_nuclei_A": 2.28, "cell_moment_muB": {"r²SCAN+rVV10": 2.0, "HSE06+rVV10": 2.0, "rev-vdW-DF2": 2.0, "RPBE": 2.0}, "about_the_moments": "On the finer k-mesh r²SCAN+rVV10 gives the cell 1.78 μB, so these moments, and the splitting of any levels, come partly from the coarser one.", "highest_filled_and_lowest_empty_level_from_the_upper_vacuum_eV": {"r²SCAN+rVV10": [-4.89, -4.8], "HSE06+rVV10": [-4.94, -4.68]}, "about": "This is the lowest form that was found from starts near the plain cut. One whose atoms have hopped to other sites could be lower.", "largest_move_as_the_opening_relaxed_A": 0.4}, "free_atom_moment_muB": {"r²SCAN+rVV10": 2.0, "HSE06+rVV10": 2.0, "rev-vdW-DF2": 2.0, "RPBE": 2.0}, "energies": {"barrier_from_above_eV": {"r²SCAN+rVV10": 1.19, "HSE06+rVV10": 1.2, "rev-vdW-DF2": 0.94, "RPBE": 1.08}, "binding_energy_eV": {"r²SCAN+rVV10": 5.38, "HSE06+rVV10": 4.39, "rev-vdW-DF2": 5.39, "RPBE": 4.61}, "top_over_the_free_atom_eV": {"r²SCAN+rVV10": -4.18, "HSE06+rVV10": -3.19, "rev-vdW-DF2": -4.45, "RPBE": -3.53}, "deepest_minimum_over_the_solid_metal_eV": {"r²SCAN+rVV10": -0.53}, "top_over_the_solid_metal_eV": {"r²SCAN+rVV10": 0.66}, "deepest_minimum_over_an_adatom_on_the_perfect_sheet_eV": {"r²SCAN+rVV10": -1.37, "HSE06+rVV10": -1.21, "rev-vdW-DF2": -1.13, "RPBE": -1.12}, "top_over_an_adatom_on_the_perfect_sheet_eV": {"r²SCAN+rVV10": -0.18, "HSE06+rVV10": -0.01, "rev-vdW-DF2": -0.19, "RPBE": -0.04}}, "agreement": {"barrier_from_above": "The 4 functionals span 0.26 eV (22% of r²SCAN+rVV10's value), and agree on the sign.", "binding_energy": "The 4 functionals span 1.00 eV (19% of r²SCAN+rVV10's value), and agree on the sign.", "top_over_the_free_atom": "The 4 functionals span 1.26 eV (30% of r²SCAN+rVV10's value), and agree on the sign."}, "rates": {"about": "log₁₀ of the passages a second of an atom at the upper landing, by Arrhenius's law with an assumed, and not calculated, attempt frequency of 10¹³ per second. It leaves out getting away on the far side, and the atom's leaving by easier ways.", "at_100_C": {"r²SCAN+rVV10": -3.1, "HSE06+rVV10": -3.2, "rev-vdW-DF2": 0.3, "RPBE": -1.6, "spread_in_decades": 3.5}, "at_400_C": {"r²SCAN+rVV10": 4.1, "HSE06+rVV10": 4.0, "rev-vdW-DF2": 6.0, "RPBE": 4.9, "spread_in_decades": 1.9}}, "landing_from_above": {"height_A": 0.9, "nearest_neighbours_A": {"Se": [2.37, 2.37], "Hf": [2.5, 2.5, 2.62]}, "guest_hirshfeld_moment_muB": 0.03, "guest_bader_charge_e": -0.74, "largest_move_of_a_sheet_atom_A": 0.21, "cell_moment_muB": {"r²SCAN+rVV10": 2.0, "HSE06+rVV10": 2.0, "rev-vdW-DF2": 2.0, "RPBE": 2.0}, "about_the_moments": "On the finer k-mesh r²SCAN+rVV10 gives the cell 0.0 μB, so these moments, and the splitting of any levels, come partly from the coarser one.", "highest_filled_and_lowest_empty_level_from_the_upper_vacuum_eV": {"r²SCAN+rVV10": [-4.95, -4.82], "HSE06+rVV10": [-5.0, -4.71]}}, "top_of_the_path": {"height_A": -0.46, "nearest_neighbours_A": {"Hf": [2.45, 2.45, 2.54]}, "guest_hirshfeld_moment_muB": 0.01, "guest_bader_charge_e": -0.73, "largest_move_of_a_sheet_atom_A": 0.12, "cell_moment_muB": {"r²SCAN+rVV10": 2.0, "HSE06+rVV10": 2.0, "rev-vdW-DF2": 2.0, "RPBE": 2.0}, "about_the_moments": "On the finer k-mesh r²SCAN+rVV10 gives the cell 0.19 μB, so these moments, and the splitting of any levels, come partly from the coarser one.", "highest_filled_and_lowest_empty_level_from_the_upper_vacuum_eV": {"r²SCAN+rVV10": [-4.98, -4.86], "HSE06+rVV10": [-5.03, -4.74]}, "energy_of_bending_the_sheet_alone_eV": 0.16}, "path": {"about": "From above to below, in r²SCAN+rVV10, without the finer mesh. Energies count from the landing from above, and the images' include the smearing's entropy.", "steps": [{"minimum_eV": 0.0, "height_A": 0.9, "nearest_neighbours_A": {"Se": [2.37, 2.37], "Hf": [2.5, 2.5, 2.62]}}, {"hop": "climbed", "top_eV": 1.12, "images_height_A": [0.9, 0.38, -0.46, -1.13, -1.23, -1.07, -0.93, -0.9], "images_eV": [0.0, 0.36, 1.12, 0.62, 0.52, 0.51, 0.17, 0.0], "images_cell_moment_muB": [2.0, 2.0, 2.0, 2.0, 2.0, 2.0, 2.0, 2.0]}, {"minimum_eV": 0.0, "height_A": -0.9, "nearest_neighbours_A": {"Se": [2.37, 2.37], "Hf": [2.5, 2.5, 2.62]}}], "crosses_this_far_from_the_axis_A": 1.0}, "structures": {"about": "Cartesian positions in Å, from r²SCAN+rVV10, of the guest and of 24 of the sheet's atoms about its way.", "cell": [[15.019, 0.0, 0.0], [-7.51, 13.007, 0.0], [0.0, 0.0, 17.0]], "empty": ["Hf -1.10 1.91 0.00", "Hf -2.87 4.96 0.00", "Se -0.92 3.84 1.60", "Se -2.86 2.72 -1.60", "Hf 2.87 -4.96 0.00", "Hf 1.10 -1.91 0.00", "Se 2.86 -2.72 1.60", "Se 0.92 -3.84 -1.60", "Hf 3.10 1.79 -0.24", "Se 4.64 0.57 1.47", "Se 2.68 -0.51 -1.49", "Hf 0.95 4.90 -0.06", "Se 2.81 3.73 1.47", "Se 0.90 2.58 -1.49", "Hf 4.72 -1.63 -0.06", "Se -4.85 -2.80 1.69", "Hf -4.72 1.63 0.06", "Se -2.68 0.51 1.49", "Se -4.64 -0.57 -1.47", "Hf -0.95 -4.90 0.06", "Se 0.95 -5.95 1.60", "Hf -3.10 -1.79 0.24", "Se -0.90 -2.58 1.49", "Se -2.81 -3.73 -1.48"], "landing_from_above": ["Ni -0.80 -0.46 0.93", "Hf -1.04 1.82 -0.06", "Hf -2.86 4.94 0.01", "Se -0.91 3.79 1.56", "Se -2.90 2.71 -1.58", "Hf 2.85 -4.95 0.01", "Hf 1.06 -1.81 -0.06", "Se 2.83 -2.68 1.56", "Se 0.90 -3.86 -1.58", "Hf 3.05 1.76 -0.28", "Se 4.60 0.57 1.45", "Se 2.73 -0.53 -1.57", "Hf 0.94 4.91 -0.07", "Se 2.80 3.70 1.45", "Se 0.90 2.63 -1.57", "Hf 4.72 -1.64 -0.07", "Se -4.79 -2.77 1.67", "Hf -4.69 1.63 0.08", "Se -2.80 0.59 1.64", "Se -4.61 -0.56 -1.47", "Hf -0.93 -4.88 0.08", "Se 0.96 -5.95 1.61", "Hf -2.99 -1.73 0.22", "Se -0.89 -2.72 1.64", "Se -2.79 -3.72 -1.47"], "top_of_the_path": ["Ni -0.94 -0.55 -0.46", "Hf -1.11 1.88 -0.11", "Hf -2.85 4.96 0.02", "Se -0.92 3.82 1.57", "Se -2.92 2.75 -1.63", "Hf 2.87 -4.95 0.02", "Hf 1.07 -1.90 -0.11", "Se 2.85 -2.70 1.57", "Se 0.92 -3.91 -1.63", "Hf 3.10 1.79 -0.29", "Se 4.62 0.58 1.47", "Se 2.73 -0.50 -1.54", "Hf 0.94 4.89 -0.05", "Se 2.81 3.71 1.47", "Se 0.93 2.62 -1.54", "Hf 4.71 -1.63 -0.05", "Se -4.86 -2.81 1.71", "Hf -4.71 1.62 0.06", "Se -2.74 0.57 1.52", "Se -4.64 -0.58 -1.47", "Hf -0.95 -4.89 0.06", "Se 0.96 -5.94 1.60", "Hf -3.05 -1.76 0.26", "Se -0.87 -2.66 1.52", "Se -2.82 -3.73 -1.47"]}, "run_times": ["relaxation with r²SCAN+rVV10 in our DFT code (3 atoms): 8 s on 8 vCPUs (AMD EPYC).", "starting structures, relaxed by the learned potential PET-MAD-S 1.6 (46 atoms): 51 s on 4 vCPUs (AMD EPYC).", "r²SCAN+rVV10 relaxations in our DFT code, with searches for lower electronic states, 22 runs (46 to 47 atoms): 120 to 891 s each on 16 vCPUs (AMD EPYC, Intel Xeon).", "a search for resting places and paths, by the learned potential PET-MAD-S 1.6 (47 atoms): 196 s on 8 vCPUs (AMD EPYC).", "r²SCAN+rVV10 climbing elastic band in our DFT code, with a search for lower electronic states at its top (47 atoms): 1,310 s on 16 vCPUs (AMD EPYC).", "single points in our DFT code, with searches for lower electronic states, by r²SCAN+rVV10, rev-vdW-DF2, RPBE, 4 runs (1 to 47 atoms): 107 to 1,892 s each on 16 vCPUs (AMD EPYC, Intel Xeon).", "HSE06+rVV10 single point in our DFT code, started from r²SCAN+rVV10's, with searches for lower electronic states, 4 runs (1 to 47 atoms): 30 to 87 s each on one H200.", "single points in our DFT code, with searches for lower electronic states, by r²SCAN+rVV10 (46 atoms): 186 s on 16 vCPUs (AMD EPYC).", "r²SCAN+rVV10 relaxation of the solid metal in our DFT code (1 atoms): 8 s on 8 vCPUs (AMD EPYC)."]}